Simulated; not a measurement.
{"formula": "Rb2KGeBr5", "space_group": "Cmc2_1", "property": "electric field gradients and quadrupole couplings", "method": {"name": "r²SCAN+rVV10", "program": "dft", "known_error": "In our tests on 74 crystals, 83 quadrupole couplings of various elements lay typically 10% from the measured ones, and within 25% four times in five, though small ones can be far off."}, "notes": ["The gradients are for atoms at rest. Vzz is the tensor's principal value of largest size. A coupling is the size of eQVzz/h, for the isotope's tabulated quadrupole moment Q (Stone, IAEA, INDC(NDS)-0833, 2021). A site's number counts its element's sites in the structure's order.", "The remaining notes are on the crystal's structure and ground state.", "The gap of a halide in r²SCAN+rVV10 is typically 25 to 35% too narrow, by our tests."], "caution": "Some of these results are doubtful; see the notes after them.", "structure": {"cell": {"a": 5.337, "b": 18.644, "c": 12.308}, "sites": [["Rb", "4a", 0, 0.1081, 0], ["Rb", "4a", 0, 0.1379, 0.3689], ["K", "4a", 0, 0.2105, 0.6775], ["Ge", "4a", 0, 0.4663, 0.2449], ["Br", "4a", 0, 0.0332, 0.7141], ["Br", "4a", 0, 0.2889, 0.0163], ["Br", "4a", 0, 0.3305, 0.3297], ["Br", "4a", 0, 0.3802, 0.683], ["Br", "4a", 0, 0.4871, 0.9355]], "relaxed_in": "r²SCAN+rVV10", "starting_structure": "a calculated one from the Alexandria database"}, "values": {"sites": {"Rb1": {"Vzz_1e21_V_per_m2": 2.32, "asymmetry": 0.59, "isotope": "87Rb", "quadrupole_coupling_size_MHz": 7.49, "highest_NQR_line_MHz": 3.95}, "Rb2": {"Vzz_1e21_V_per_m2": -4.01, "asymmetry": 0.84, "isotope": "87Rb", "quadrupole_coupling_size_MHz": 12.9, "highest_NQR_line_MHz": 7.2}, "K": {"Vzz_1e21_V_per_m2": 1.5, "asymmetry": 0.51, "isotope": "39K", "quadrupole_coupling_size_MHz": 2.19, "highest_NQR_line_MHz": 1.14}, "Ge": {"Vzz_1e21_V_per_m2": -4.91, "asymmetry": 0.79, "isotope": "73Ge", "quadrupole_coupling_size_MHz": 23.3, "highest_NQR_line_MHz": 3.67}, "Br1": {"Vzz_1e21_V_per_m2": 23.8, "asymmetry": 0.17, "Vzz_axis": "along a (towards a neighbouring Ge)", "isotope": "79Br", "quadrupole_coupling_size_MHz": 178, "highest_NQR_line_MHz": 89.4}, "Br2": {"Vzz_1e21_V_per_m2": 4.11, "asymmetry": 0.12, "Vzz_axis": "along a", "isotope": "79Br", "quadrupole_coupling_size_MHz": 30.7, "highest_NQR_line_MHz": 15.4}, "Br3": {"Vzz_1e21_V_per_m2": 19.3, "asymmetry": 0.36, "Vzz_axis": "towards a neighbouring Ge", "isotope": "79Br", "quadrupole_coupling_size_MHz": 144, "highest_NQR_line_MHz": 73.7}, "Br4": {"Vzz_1e21_V_per_m2": 10.8, "asymmetry": 0.63, "Vzz_axis": "along its bonds to Ge and K", "isotope": "79Br", "quadrupole_coupling_size_MHz": 80.5, "highest_NQR_line_MHz": 42.8}, "Br5": {"Vzz_1e21_V_per_m2": 31.6, "asymmetry": 0.37, "Vzz_axis": "towards a neighbouring Ge", "isotope": "79Br", "quadrupole_coupling_size_MHz": 236, "highest_NQR_line_MHz": 121}}}, "ground_state": {"method": "r²SCAN+rVV10", "program": "dft", "energy_above_hull_meV_per_atom": 38, "magnetic_order": "none"}, "notes_on_the_results": {"notes": ["By Löwdin's projections, Br1's p orbital along the axis of Vzz holds 1.59 electrons, and the two across it 1.92 each on average; Br3's p orbital along the axis of Vzz holds 1.71 electrons, and the two across it 1.93 each on average; Br5's p orbital along the axis of Vzz holds 1.57 electrons, and the two across it 1.93 each on average. These counts move charge from anions to cations, so they compare only between sites with like neighbours, and to about 0.03 electron. In our tests such counts followed large changes of a gradient, but not always those of about 10%.", "Where the asymmetry is near 1, Vzz's sign and axis say little.", "The remaining notes are on the crystal's structure and ground state.", "The crystal's relaxation moved far from the starting structure."]}, "run_times": {"this_property": ["r²SCAN+rVV10 single point with electric field gradients (18 atoms, 81 k-points): 11 s on 16 vCPUs (AMD EPYC).", "r²SCAN+rVV10 single point (18 atoms, 81 k-points): 28 s on 16 vCPUs (Intel Xeon).", "Together these used 10 vCPU-minutes."]}}